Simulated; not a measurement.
{"formula": "C10H8N2O", "space_group": "P-1", "property": "orbital make-up of the electronic states", "method": {"name": "r²SCAN+rVV10, with Löwdin's projections of the states", "program": "our DFT code", "known_error": "In our tests on 61 crystals, our DFT code and VASP agreed within 0.05 eV on a centre and 1 point on a share nine times in ten, but another choice of orbitals often changes a share by 10 to 60% of itself, and typically moves a centre by 0.1 eV, or by 0.3 for an early metal's d and 0.7 for a metal's p."}, "notes": ["Our DFT code projects the states on free atoms' orbitals, made orthogonal by Löwdin's method, and our own script averages over energy, so counts and shares are approximate.", "A shell's centre is the mean energy of the middle 80% of its filled states, over all its element's atoms, and its marks are the means around their 10% and 90% points. Its count includes its share of the bonds, so a formally empty shell has one too.", "Energies are from the valence-band top, and states are counted down to −12 eV. A shell may have gaps between its marks, so its centre is a mean and needn't be a level. Weight in a distant band can pull a mark far out, and the centre too.", "The shares of the highest filled and the lowest empty state are means over any states that are degenerate with them. Those within 0.3 eV can differ, since a flatter band nearby can outweigh that state.", "The rest of the states lies in shells that aren't named, such as most elements' outer s, or in no orbital, as between the atoms.", "The remaining notes are on the crystal's structure and ground state.", "In a crystal of molecules, the gap in r²SCAN+rVV10 was typically 35 to 45% narrower than by G₀W₀ in our tests."], "caution": "Some of these results are doubtful; see the notes after them.", "values": {"filled_shells": {"C 2p": {"electrons_per_atom": 2.7, "centre_eV": -5.29, "lower_mark_eV": -9.7, "upper_mark_eV": -2.0}, "H 1s": {"electrons_per_atom": 0.7, "centre_eV": -5.53, "lower_mark_eV": -9.6, "upper_mark_eV": -3.7}, "O 2p": {"electrons_per_atom": 4.2, "centre_eV": -6.26, "lower_mark_eV": -11.3, "upper_mark_eV": -3.2}, "N 2p": {"electrons_per_atom": 3.5, "centre_eV": -3.43, "lower_mark_eV": -4.7, "upper_mark_eV": -1.7}}, "shares_within_0.3_eV_of_the_valence_band_top_percent": {"C 2p": 61, "N 2p": 32, "O 2p": 5, "H 1s": 1, "the rest": 1}, "shares_within_0.3_eV_of_the_conduction_band_bottom_percent": {"C 2p": 69, "N 2p": 12, "O 2p": 12, "H 1s": 5, "the rest": 3}, "shares_of_the_highest_filled_state_percent": {"C 2p": 61, "N 2p": 34, "O 2p": 3, "H 1s": 1, "the rest": 1}, "shares_of_the_lowest_empty_state_percent": {"C 2p": 68, "N 2p": 15, "O 2p": 10, "H 1s": 4, "the rest": 3}}, "structure": {"cell": {"a": 6.938, "b": 7.748, "c": 8.792, "alpha": 72.72, "beta": 74.33, "gamma": 68.39}, "sites": [["C", "2i", 0.1315, 0.3765, 0.1852], ["C", "2i", 0.1807, 0.1916, 0.1443], ["C", "2i", 0.2223, 0.16, -0.0067], ["C", "2i", 0.2292, 0.8666, 0.2619], ["C", "2i", 0.234, 0.7292, 0.4192], ["C", "2i", 0.2655, 0.9742, 0.9714], ["C", "2i", 0.2703, 0.8273, 0.114], ["C", "2i", 0.2999, 0.0826, 0.676], ["C", "2i", 0.3041, 0.9363, 0.8171], ["C", "2i", 0.3405, 0.7506, 0.8021], ["H", "2i", 0.0349, 0.5749, 0.7592], ["H", "2i", 0.087, 0.7764, 0.5024], ["H", "2i", 0.1627, 0.4809, 0.0755], ["H", "2i", 0.2246, 0.3617, 0.2732], ["H", "2i", 0.2261, 0.2786, 0.8907], ["H", "2i", 0.2563, 0.5877, 0.4059], ["H", "2i", 0.314, 0.6801, 0.1078], ["H", "2i", 0.3638, 0.7227, 0.4712], ["O", "2i", 0.1796, 0.048, 0.2772], ["N", "2i", 0.2945, 0.2067, 0.5622], ["N", "2i", 0.3681, 0.5952, 0.7963]], "relaxed_in": "r²SCAN+rVV10", "starting_structure": "a measured one from the Crystallography Open Database"}, "ground_state": {"method": "r²SCAN+rVV10", "program": "our DFT code", "energy_above_hull_meV_per_atom": 287, "magnetic_order": "none"}, "notes_on_the_results": {"notes": ["What a shell has below the lowest energy that is counted, as in the 2s bands of N, O and F, is left out, so its count can be short. That limit may run through a band here, so the marks and centres of O 2p may depend on it.", "The remaining notes are on the crystal's structure and ground state.", "Its volume ends 8% smaller than in the measured structure from which it began. The calculation leaves out thermal and zero-point expansion."]}, "run_times": {"this_property": ["Our DFT code, r²SCAN+rVV10 single point with density of states (42 atoms, 48 k-points, 504-point k-mesh for the density of states): 68 s on 16 vCPUs (AMD EPYC)."]}}